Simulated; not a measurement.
{"material": "amorphous Hf₀.₇Si₀.₃O₂ on monolayer MoSe₂", "family": "amorphous insulators on monolayer channels", "design": {"channel": "MoSe2", "host": "Hf", "guest": "Si", "share": 0.3, "nitrogen": 0}, "what": "one periodic stack of amorphous Hf₀.₇Si₀.₃O₂ and monolayer MoSe₂, with two interfaces", "formula": "Hf28Mo12H8O84Se24Si12", "method": "A stack is periodic, with one perfect trigonal prismatic sheet of 12 formula units between the two faces of a film of the insulator. The film was melted and quenched alone by the learned potential PET-MAD, with every mass set to 25 u, and four hydrogens on each face, which extra anions balance (two H₂O in an oxide). Restraints kept it within 21 Å, the anions apart, and each hydrogen on an anion near its face. That potential, with D3's dispersion, laid the sheet on the film and set the stack's height. Then r²SCAN+rVV10 relaxed its atoms for up to about eight steps at Γ, and r²SCAN at one other k-point lined up the sheet and the film's middle by the potentials at their atoms. The insulator's edges are medians over 6 cells of the glass alone, which PET-MAD quenched and r²SCAN relaxed. They are from PBE0 with 1/ε∞ of exact exchange, in one snapshot of PET-MAD's zero-point and 300 K vibrations. The sheet is cut from the 2H crystal, as r²SCAN+rVV10 relaxes that. Its edges are the free sheet's in HSE06, each moved as spin–orbit coupling moves r²SCAN's. The code is our DFT code, but for the crystal, the spin–orbit shifts and the glass's ε∞, which are VASP's.", "check_against_measurements": {"summary": "This method failed its check, against 20 barriers for holes by photoemission on MoS₂ and WS₂ of one or more layers. A change of insulator was 1.31 eV off (root mean square), where 0.5 was allowed and predicting no change gives 1.28. The values were 1.0 eV off, and the worst, one each of TiO₂ and ZnO, 2.5 eV. Three changes of channel on silica were 0.95 eV off, against 0.57. Six conduction edges by internal photoemission were from 0.4 eV too low to 1.4 eV too high. These figures are from before hydrogen was tethered to the anions in the melt. The channel's gap, which the barrier for electrons subtracts, is unchecked, as are the density, the permittivity and the bonds.", "properties": {}}, "caveats": ["The barriers rest on the dipoles of the film's faces, which the potential and the assumed amount of hydrogen set, and the standard errors leave that out. The potential feels no long-range field, and nothing keeps a film unpolarised. So a stack's barriers are for the film's middle, between faces whose own can differ by 2 eV. An insulator that is grown on a sheet may meet it quite differently, and its screening of the sheet's gap isn't included.", "A stack has a gap if r²SCAN gives it over 0.3 eV at its one k-point. The others are averaged in, and the mean is unsound if they are the majority.", "By our own rule, a cell is partly crystallised if its cations' strongest Bragg peak is over half a perfect crystal's. Glassy ones have 0.15 to 0.4 of it, and some lie between.", "The hybrid's gaps of these glasses can miss those of real films by about 2 eV either way. Silica's is 9.9 eV against a measured 8.9 (Afanas'ev and Stesmans, 2000).", "The quick quench leaves defects in some films, such as molecules of water, or silicon with under four anions."], "this_stack": {"electron_barrier_ev": 1.792, "hole_barrier_ev": 3.309, "r2scan_gap_at_one_k_point_ev": 1.989}, "mean_of_all_stacks": {"electron_barrier_ev": 1.999, "hole_barrier_ev": 3.102, "percent_with_a_gap": 100.0}, "partly_crystallised": false, "strongest_bragg_peak_of_the_cations": 0.302, "closest_pair_across_without_hydrogen": {"atoms": "Se–O", "angstrom": 3.02}, "hydrogens_on_no_anion": 0, "oxygens_with_two_or_more_hydrogens": 0, "silicons_with_under_four_anions": 0, "quench_ps": 13.8, "structure_from_learned_potential": {"lattice_angstrom": [[11.46, 0.0, 0.0], [-5.73, 9.924, 0.0], [0.0, 0.0, 24.239]], "sites_fractional": [["Mo", 0.1798, 0.7095, 0.0665], ["Se", 0.8441, 0.3757, 0.9977], ["Se", 0.847, 0.3747, 0.1344], ["Mo", 0.3456, 0.0423, 0.067], ["Se", 0.0119, 0.7086, 0.9994], ["Se", 0.0129, 0.7085, 0.1354], ["Mo", 0.1784, 0.2084, 0.0662], ["Se", 0.8466, 0.8766, 0.9998], ["Se", 0.8446, 0.8754, 0.1356], ["Mo", 0.3468, 0.5443, 0.0655], ["Se", 0.0114, 0.2073, 0.9977], ["Se", 0.0126, 0.2115, 0.1333], ["Mo", 0.5123, 0.8756, 0.0667], ["Se", 0.181, 0.5446, 0.9967], ["Se", 0.1792, 0.5424, 0.1336], ["Mo", 0.5134, 0.3753, 0.0666], ["Se", 0.1782, 0.0407, 0.9984], ["Se", 0.1785, 0.0427, 0.135], ["Mo", 0.6789, 0.709, 0.0669], ["Se", 0.3469, 0.3752, 0.9983], ["Se", 0.3456, 0.3774, 0.1332], ["Mo", 0.8448, 0.0423, 0.0672], ["Se", 0.5148, 0.7105, 0.9978], ["Se", 0.5114, 0.7088, 0.135], ["Mo", 0.6789, 0.2084, 0.0665], ["Se", 0.3459, 0.8765, 0.9984], ["Se", 0.3455, 0.8755, 0.135], ["Mo", 0.8458, 0.5416, 0.067], ["Se", 0.5123, 0.2085, 0.9983], ["Se", 0.5128, 0.2087, 0.135], ["Mo", 0.0122, 0.8753, 0.0674], ["Se", 0.6797, 0.5426, 0.9989], ["Se", 0.6789, 0.5419, 0.1353], ["Mo", 0.0128, 0.3766, 0.0648], ["Se", 0.679, 0.0419, 0.9984], ["Se", 0.6779, 0.0421, 0.1352], ["O", 0.7685, 0.2252, 0.6818], ["O", 0.2775, 0.814, 0.5776], ["O", 0.127, 0.8728, 0.5209], ["O", 0.69, 0.3081, 0.4885], ["O", 0.2879, 0.7674, 0.4602], ["O", 0.056, 0.5282, 0.29], ["Si", 0.9105, 0.6603, 0.4079], ["Si", 0.3411, 0.8144, 0.7728], ["Hf", 0.2103, 0.5069, 0.3187], ["Hf", 0.7367, 0.6243, 0.7361], ["Si", 0.9345, 0.4542, 0.3339], ["O", 0.2763, 0.0688, 0.6726], ["O", 0.7753, 0.6704, 0.422], ["Hf", 0.1325, 0.703, 0.5141], ["O", 0.0528, 0.5041, 0.6817], ["O", 0.0608, 0.4976, 0.5372], ["Hf", 0.4487, 0.7301, 0.438], ["O", 0.5107, 0.1103, 0.276], ["O", 0.3318, 0.7369, 0.8297], ["O", 0.11, 0.2992, 0.6806], ["O", 0.0228, 0.443, 0.8722], ["Si", 0.8703, 0.0399, 0.2858], ["O", 0.319, 0.5651, 0.6161], ["Hf", 0.9507, 0.4522, 0.6057], ["Hf", 0.9197, 0.168, 0.6731], ["Si", 0.8081, 0.967, 0.7587], ["O", 0.763, 0.381, 0.5916], ["Hf", 0.1604, 0.1946, 0.2829], ["Hf", 0.8899, 0.4732, 0.8298], ["O", 0.3307, 0.2245, 0.7947], ["O", 0.731, 0.5449, 0.5237], ["O", 0.4682, 0.0366, 0.6178], ["O", 0.1756, 0.3776, 0.2515], ["Si", 0.3878, 0.579, 0.5565], ["O", 0.2855, 0.11, 0.5413], ["O", 0.3781, 0.3094, 0.4782], ["Hf", 0.4958, 0.4502, 0.6384], ["O", 0.984, 0.0643, 0.24], ["O", 0.0156, 0.4086, 0.3783], ["Hf", 0.7037, 0.8214, 0.6498], ["O", 0.0594, 0.8981, 0.6206], ["O", 0.2789, 0.4781, 0.5122], ["O", 0.73, 0.998, 0.7072], ["O", 0.9908, 0.0505, 0.4205], ["O", 0.0521, 0.1285, 0.5358], ["O", 0.8704, 0.0131, 0.6222], ["O", 0.7966, 0.3251, 0.3139], ["O", 0.5288, 0.3263, 0.5673], ["Hf", 0.6763, 0.1392, 0.465], ["O", 0.5075, 0.5832, 0.4499], ["O", 0.4866, 0.9016, 0.7464], ["O", 0.8953, 0.8764, 0.4936], ["O", 0.9948, 0.8204, 0.3838], ["O", 0.2422, 0.8737, 0.3506], ["O", 0.7658, 0.8204, 0.734], ["Hf", 0.0779, 0.3217, 0.5265], ["O", 0.3595, 0.6607, 0.2846], ["O", 0.8691, 0.7246, 0.7966], ["Hf", 0.2516, 0.9738, 0.6], ["O", 0.978, 0.1728, 0.3238], ["O", 0.5512, 0.1273, 0.396], ["O", 0.3278, 0.4648, 0.866], ["Hf", 0.9681, 0.2179, 0.4026], ["O", 0.017, 0.8431, 0.8837], ["O", 0.5811, 0.6332, 0.674], ["O", 0.3075, 0.573, 0.3956], ["Hf", 0.38, 0.9527, 0.4126], ["O", 0.7657, 0.1178, 0.3948], ["O", 0.242, 0.4738, 0.7736], ["Si", 0.1504, 0.9376, 0.3648], ["O", 0.2549, 0.3479, 0.3473], ["O", 0.9541, 0.0926, 0.7462], ["Hf", 0.3882, 0.4135, 0.788], ["O", 0.6701, 0.8356, 0.4488], ["Si", 0.6818, 0.392, 0.5395], ["O", 0.2704, 0.9061, 0.781], ["Hf", 0.4823, 0.9108, 0.5609], ["O", 0.1427, 0.0368, 0.3222], ["O", 0.3697, 0.413, 0.7035], ["O", 0.4786, 0.0086, 0.4905], ["O", 0.9945, 0.6487, 0.5952], ["O", 0.7495, 0.7413, 0.8899], ["O", 0.4831, 0.8681, 0.3832], ["O", 0.683, 0.0278, 0.5341], ["O", 0.6191, 0.4202, 0.6872], ["O", 0.8897, 0.5573, 0.3596], ["O", 0.8372, 0.5131, 0.7467], ["O", 0.9621, 0.2816, 0.598], ["Hf", 0.7007, 0.3221, 0.7285], ["O", 0.7501, 0.9543, 0.8209], ["Hf", 0.5723, 0.023, 0.6837], ["Hf", 0.8435, 1.0, 0.5392], ["O", 0.4504, 0.7294, 0.528], ["O", 0.3206, 0.3267, 0.5918], ["Si", 0.3756, 0.2737, 0.542], ["O", 0.8954, 0.2111, 0.4859], ["O", 0.5192, 0.1474, 0.7297], ["O", 0.8168, 0.905, 0.3241], ["O", 0.5203, 0.562, 0.5633], ["O", 0.2253, 0.0188, 0.4229], ["O", 0.0711, 0.5891, 0.7877], ["O", 0.5808, 0.5232, 0.7877], ["O", 0.8433, 0.5742, 0.8813], ["O", 0.5594, 0.8711, 0.632], ["Si", 0.8688, 0.7226, 0.8625], ["Hf", 0.1019, 0.014, 0.4864], ["Hf", 0.6773, 0.6752, 0.5006], ["O", 0.7186, 0.8054, 0.5665], ["O", 0.2589, 0.7012, 0.7216], ["Si", 0.9768, 0.7463, 0.64], ["Hf", 0.3286, 0.0845, 0.7473], ["O", 0.7455, 0.2962, 0.8052], ["O", 0.3248, 0.2196, 0.2451], ["Hf", 0.2035, 0.5432, 0.8413], ["Hf", 0.8309, 0.8718, 0.402], ["Hf", 0.3278, 0.4148, 0.4265], ["O", 0.9868, 0.6421, 0.4586], ["Si", 0.0923, 0.6331, 0.7229], ["O", 0.8246, 0.7044, 0.6558], ["O", 0.0503, 0.7348, 0.6973], ["Hf", 0.6579, 0.136, 0.3225], ["O", 0.7403, 0.0545, 0.2734], ["Hf", 0.2369, 0.4818, 0.6888], ["O", 0.1366, 0.303, 0.4493], ["H", 0.4113, 0.75, 0.2998], ["H", 0.4382, 0.128, 0.2687], ["H", 0.115, 0.38, 0.2246], ["H", 0.3932, 0.299, 0.2271], ["H", 0.0885, 0.8642, 0.8578], ["H", 0.3548, 0.452, 0.9024], ["H", 0.7396, 0.8127, 0.8734], ["H", 0.7704, 0.0378, 0.8384]]}, "structure_after_r2scan": {"lattice_angstrom": [[11.46, 0.0, 0.0], [-5.73, 9.924, 0.0], [0.0, 0.0, 24.239]], "sites_fractional": [["Mo", 0.1798, 0.7307, 0.0648], ["Se", 0.8439, 0.3961, 0.9963], ["Se", 0.8472, 0.3962, 0.1334], ["Mo", 0.3451, 0.0631, 0.0653], ["Se", 0.0129, 0.7305, 0.9972], ["Se", 0.0131, 0.7303, 0.1338], ["Mo", 0.178, 0.2289, 0.0647], ["Se", 0.8448, 0.8959, 0.9964], ["Se", 0.8443, 0.8957, 0.1336], ["Mo", 0.3464, 0.5646, 0.0643], ["Se", 0.0116, 0.2286, 0.9956], ["Se", 0.0114, 0.2308, 0.1325], ["Mo", 0.5123, 0.8966, 0.065], ["Se", 0.1805, 0.5649, 0.9949], ["Se", 0.179, 0.5631, 0.1326], ["Mo", 0.5133, 0.3959, 0.0656], ["Se", 0.1784, 0.0623, 0.9963], ["Se", 0.1776, 0.0625, 0.1336], ["Mo", 0.6781, 0.7292, 0.065], ["Se", 0.347, 0.396, 0.9971], ["Se", 0.3455, 0.3976, 0.1327], ["Mo", 0.845, 0.0627, 0.0649], ["Se", 0.5134, 0.731, 0.9958], ["Se", 0.5117, 0.7297, 0.1336], ["Mo", 0.6791, 0.2293, 0.0652], ["Se", 0.3462, 0.8977, 0.9964], ["Se", 0.3457, 0.8965, 0.1339], ["Mo", 0.846, 0.563, 0.0653], ["Se", 0.5125, 0.2295, 0.9968], ["Se", 0.5128, 0.2288, 0.1341], ["Mo", 0.0118, 0.8966, 0.0651], ["Se", 0.6785, 0.5619, 0.9975], ["Se", 0.6795, 0.5633, 0.1342], ["Mo", 0.0126, 0.3969, 0.0634], ["Se", 0.6788, 0.063, 0.9963], ["Se", 0.6789, 0.0626, 0.1339], ["O", 0.7657, 0.1949, 0.6854], ["O", 0.2823, 0.8066, 0.5783], ["O", 0.1406, 0.8686, 0.5185], ["O", 0.6994, 0.3018, 0.5025], ["O", 0.2978, 0.7658, 0.4606], ["O", 0.056, 0.5203, 0.2908], ["Si", 0.9185, 0.6567, 0.4099], ["Si", 0.3098, 0.797, 0.7696], ["Hf", 0.2124, 0.5032, 0.3184], ["Hf", 0.7313, 0.6062, 0.729], ["Si", 0.9376, 0.4484, 0.3359], ["O", 0.2867, 0.0856, 0.6672], ["O", 0.7828, 0.6651, 0.4246], ["Hf", 0.1413, 0.696, 0.5147], ["O", 0.0458, 0.4944, 0.6746], ["O", 0.0666, 0.4889, 0.5366], ["Hf", 0.4579, 0.7318, 0.4373], ["O", 0.5081, 0.1082, 0.2865], ["O", 0.2929, 0.7269, 0.8297], ["O", 0.1084, 0.308, 0.683], ["O", 0.0053, 0.4296, 0.8742], ["Si", 0.8714, 0.0365, 0.2886], ["O", 0.3288, 0.5639, 0.6175], ["Hf", 0.9471, 0.4437, 0.6021], ["Hf", 0.9266, 0.1619, 0.674], ["Si", 0.8271, 0.9514, 0.759], ["O", 0.7517, 0.3741, 0.6052], ["Hf", 0.1609, 0.1896, 0.2842], ["Hf", 0.8758, 0.4715, 0.838], ["O", 0.342, 0.2318, 0.79], ["O", 0.7304, 0.5368, 0.5298], ["O", 0.4682, 0.0208, 0.6244], ["O", 0.1756, 0.3711, 0.2527], ["Si", 0.3945, 0.582, 0.5564], ["O", 0.2904, 0.1073, 0.5415], ["O", 0.3858, 0.3101, 0.478], ["Hf", 0.479, 0.4489, 0.6397], ["O", 0.9842, 0.0646, 0.2418], ["O", 0.0224, 0.4067, 0.3804], ["Hf", 0.7195, 0.8166, 0.6478], ["O", 0.0652, 0.8953, 0.6163], ["O", 0.2869, 0.4872, 0.5105], ["O", 0.7276, 0.963, 0.7123], ["O", 0.9957, 0.0468, 0.4228], ["O", 0.0603, 0.1212, 0.537], ["O", 0.8773, 0.0097, 0.6216], ["O", 0.798, 0.3175, 0.3191], ["O", 0.5196, 0.3217, 0.573], ["Hf", 0.6814, 0.1374, 0.4707], ["O", 0.515, 0.5827, 0.4507], ["O", 0.4614, 0.8685, 0.7456], ["O", 0.9026, 0.8701, 0.4952], ["O", 0.0042, 0.8182, 0.3872], ["O", 0.2512, 0.8712, 0.3539], ["O", 0.808, 0.8112, 0.7352], ["Hf", 0.0967, 0.3183, 0.5322], ["O", 0.3576, 0.6551, 0.2823], ["O", 0.8421, 0.6332, 0.8005], ["Hf", 0.2591, 0.9707, 0.5999], ["O", 0.9791, 0.1662, 0.3278], ["O", 0.5586, 0.1323, 0.4039], ["O", 0.3228, 0.4676, 0.8663], ["Hf", 0.9743, 0.2164, 0.4063], ["O", 0.9709, 0.8493, 0.8663], ["O", 0.5887, 0.6319, 0.6751], ["O", 0.3184, 0.5748, 0.3941], ["Hf", 0.3868, 0.9557, 0.4173], ["O", 0.7719, 0.1192, 0.4001], ["O", 0.233, 0.4709, 0.7753], ["Si", 0.1587, 0.9355, 0.3655], ["O", 0.2521, 0.3418, 0.3495], ["O", 0.9655, 0.085, 0.7447], ["Hf", 0.3847, 0.4176, 0.7884], ["O", 0.6797, 0.834, 0.4497], ["Si", 0.6769, 0.3858, 0.5499], ["O", 0.2606, 0.9075, 0.773], ["Hf", 0.4891, 0.9066, 0.5646], ["O", 0.1444, 0.0289, 0.322], ["O", 0.3624, 0.422, 0.7044], ["O", 0.4818, 0.0081, 0.4959], ["O", 0.9971, 0.6428, 0.5915], ["O", 0.7098, 0.7028, 0.8791], ["O", 0.4984, 0.88, 0.3862], ["O", 0.6865, 0.0225, 0.5367], ["O", 0.5999, 0.4094, 0.6881], ["O", 0.8962, 0.5553, 0.3608], ["O", 0.8575, 0.5128, 0.7123], ["O", 0.9619, 0.2742, 0.5984], ["Hf", 0.7003, 0.3159, 0.7155], ["O", 0.7716, 0.9408, 0.8218], ["Hf", 0.5724, 0.9988, 0.6894], ["Hf", 0.8518, 0.0005, 0.5378], ["O", 0.4602, 0.7315, 0.5279], ["O", 0.3039, 0.3256, 0.5852], ["Si", 0.3727, 0.2708, 0.5416], ["O", 0.9037, 0.1992, 0.4908], ["O", 0.5237, 0.1356, 0.7278], ["O", 0.8215, 0.8999, 0.3259], ["O", 0.5232, 0.5599, 0.5642], ["O", 0.2334, 0.0227, 0.4227], ["O", 0.0359, 0.5595, 0.786], ["O", 0.5747, 0.5331, 0.7816], ["O", 0.8524, 0.5802, 0.8966], ["O", 0.5694, 0.8633, 0.6325], ["Si", 0.8424, 0.6962, 0.8619], ["Hf", 0.1071, 0.0071, 0.487], ["Hf", 0.6834, 0.6702, 0.5014], ["O", 0.7226, 0.8044, 0.5651], ["O", 0.2219, 0.6776, 0.723], ["Si", 0.9784, 0.7423, 0.6354], ["Hf", 0.3357, 0.0904, 0.7424], ["O", 0.7313, 0.3262, 0.7951], ["O", 0.3281, 0.222, 0.2469], ["Hf", 0.1866, 0.5325, 0.8432], ["Hf", 0.8391, 0.8676, 0.4031], ["Hf", 0.3321, 0.4153, 0.4268], ["O", 0.9928, 0.6345, 0.4602], ["Si", 0.0362, 0.6005, 0.7202], ["O", 0.8228, 0.6977, 0.6469], ["O", 0.0489, 0.7376, 0.694], ["Hf", 0.6581, 0.1286, 0.3292], ["O", 0.7394, 0.0488, 0.2785], ["Hf", 0.2306, 0.4955, 0.6914], ["O", 0.1434, 0.3021, 0.4529], ["H", 0.409, 0.7506, 0.2887], ["H", 0.4389, 0.1261, 0.2735], ["H", 0.1173, 0.3727, 0.2244], ["H", 0.3938, 0.3024, 0.2284], ["H", 0.0588, 0.8628, 0.8576], ["H", 0.3498, 0.4567, 0.9032], ["H", 0.7067, 0.78, 0.8647], ["H", 0.8314, 0.008, 0.8476]]}, "definitions": "The barrier for holes is the channel's valence edge less the insulator's, and that for electrons is the insulator's conduction edge less the channel's. By our own rule, the glass's valence edge passes over one filled level for every 20 anions, which in oxides usually puts it 0.2 to 0.7 eV under the highest, and with nitrogen can put it further. Its conduction edge passes over up to as many empty levels that are spread over fewer than ten atoms.", "run_times": ["r²SCAN and HSE06 on the channel in our DFT code, 2 runs (3 to 12 atoms): 10 to 58 s each on 16 vCPUs (AMD EPYC).", "melt, quench and vibrations of the glass with PET-MAD, 6 runs (102 atoms): 1,969 to 2,621 s each on 4 vCPUs (AMD EPYC).", "r²SCAN relaxation of the glass in our DFT code, 6 runs (102 atoms): 174 to 953 s each on 16 vCPUs (AMD EPYC, Intel Xeon).", "levels of the glass in our DFT code, once with HSE06 and twice with dielectric-dependent PBE0, 6 runs (102 atoms): 341 to 704 s each on 16 vCPUs (AMD EPYC, Intel Xeon).", "melt and quench of the film with PET-MAD, 16 runs (132 atoms): 1,466 to 2,608 s each on 4 vCPUs (AMD EPYC).", "relaxation of the sheet on the film with PET-MAD and D3, 16 runs (168 atoms): 446 to 769 s each on 4 vCPUs (AMD EPYC).", "r²SCAN+rVV10 relaxation of the stack in our DFT code, 16 runs (168 atoms): 84 to 420 s each on 16 vCPUs (AMD EPYC, Intel Xeon)."]}